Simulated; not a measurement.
{"formula": "MnPd14Te", "space_group": "Amm2", "property": "relaxed structure and formation energy", "method": {"name": "r²SCAN", "program": "dft", "known_error": "On magnetic metals in our tests, it missed measured formation enthalpies by 0.08 eV per atom and volumes by 2% on average. Its competing phases and elements may have used any of our builds. Put on one zero, their energies agreed within 0.13 meV per atom in nine of ten, but about one magnetic run in fifty ended in another state."}, "notes": ["A learned potential took the relaxation's first steps, and DFT finished it. No distortion of lower symmetry was looked for, except any that an order of spins or orbitals brings, so the crystal may be unstable against one.", "The values with spin–orbit coupling rest on a further run, with no atom moved and the spins started along c. All the others leave it out.", "The hull is built from a list of measured and predicted phases of these elements, in the same method. Most of those were relaxed by a learned potential and then loosely by DFT, which in a few left the potential's cell as it was.", "In our tests the cohesive energies of 22 transition metals missed by 0.4 eV per atom on average, and a compound carries its elements' errors in proportion.", "The states at the Fermi level are averaged over about 0.1 eV.", "A label such as Pd1 counts that element's sites, in the structure's order.", "Our list of phases has no other structure of this formula, so none was compared.", "r²SCAN can give a metal moments that are too large, or that the real one lacks, and can choose the wrong order."], "structure": {"cell": {"a": 9.055, "b": 5.734, "c": 9.456}, "sites": [["Mn", "2a", 0, 0, 0], ["Pd", "2b", 0.5, 0, 0.1392], ["Pd", "2b", 0.5, 0, 0.642], ["Pd", "4c", 0.2503, 0, 0.8226], ["Pd", "4c", 0.2559, 0, 0.3185], ["Pd", "4d", 0, 0.2477, 0.2567], ["Pd", "4e", 0.5, 0.25, 0.3917], ["Pd", "8f", 0.2449, 0.2491, 0.0701], ["Te", "2a", 0, 0, 0.5044]], "relaxed_in": "r²SCAN", "before_relaxation": {"source": "a calculated one from the Alexandria database", "space_group": "Amm2", "cell": {"a": 9.155, "b": 5.725, "c": 9.591}, "sites": [["Mn", "2a", 0, 0, 0], ["Pd", "2b", 0.5, 0, 0.146], ["Pd", "2b", 0.5, 0, 0.6487], ["Pd", "4c", 0.2494, 0, 0.8253], ["Pd", "4c", 0.2552, 0, 0.3217], ["Pd", "4d", 0, 0.2484, 0.2566], ["Pd", "4e", 0.5, 0.25, 0.3985], ["Pd", "8f", 0.2447, 0.2484, 0.0729], ["Te", "2a", 0, 0, 0.5042]]}}, "values": {"formation_energy_eV_per_atom": -0.123, "energy_above_hull_meV_per_atom": 55, "cohesive_energy_eV_per_atom": 4.05, "band_gap_eV": 0.0, "states_at_fermi_level_per_eV_per_atom": 1.13, "unenhanced_sommerfeld_coefficient_mJ_per_K2_per_mol_of_atoms": 2.67, "density_g_per_cm3": 11.31, "volume_Å3_per_atom": 15.34, "magnetic_order": "ferrimagnetic", "kind_of_order_is_decided_in_this_method": true, "net_moment_μB_per_formula_unit": 1.7, "formation_energy_with_spin_orbit_eV_per_atom": -0.12, "band_gap_with_spin_orbit_eV": 0.0, "states_at_fermi_level_with_spin_orbit_per_eV_per_atom": 1.15, "dimensions_of_bonding": 3, "is_polar": true, "nearest_neighbours_Å": {"Mn–Pd": 2.72, "Pd–Pd": 2.72, "Pd–Te": 2.72}, "neighbours": {"Mn": "10 Pd (6 at 2.72, 2 at 2.81 and 2 at 2.82 Å) and 2 Te at 2.87 Å", "Pd1, Pd2 and Pd6": "12 Pd at 2.72 to 2.87 Å [anticuboctahedron]", "Pd3": "11 Pd at 2.74 to 2.87 Å and 1 Mn at 2.82 Å [cuboctahedron]", "Pd4": "11 Pd at 2.72 to 2.87 Å and 1 Te at 2.91 Å", "Pd5": "2 Mn at 2.72 and 2.81 Å, 2 Te at 2.74 and 2.79 Å and 8 Pd at 2.76 to 2.89 Å", "Pd7": "1 Te at 2.72 Å, 1 Mn at 2.72 Å and 10 Pd at 2.74 to 2.88 Å", "Te": "10 Pd at 2.72 to 2.91 Å and 2 Mn at 2.87 Å [TePd₁₀Mn₂ anticuboctahedron]"}, "lowest_mixture_of_other_formulas": [{"formula": "MnPd10", "space_group": "C2/m", "share_of_atoms": 0.458, "formation_energy_eV_per_atom": -0.144, "structure_is_by_analogy": true}, {"formula": "Pd5Te", "space_group": "C2/m", "share_of_atoms": 0.375, "formation_energy_eV_per_atom": -0.208, "structure_is_by_analogy": true}, {"formula": "MnPd7", "space_group": "Fm-3m", "share_of_atoms": 0.167, "formation_energy_eV_per_atom": -0.198, "structure_is_from": "OQMD"}], "energy_above_that_mixture_meV_per_atom": 55}, "notes_on_the_results": {"notes": ["The formation energy is relative to antiferromagnetic δ-Mn (lower in r²SCAN than its usual form), fcc Pd (ferromagnetic in r²SCAN, unlike the real metal; the moments lower that metal by about 10 meV per Pd atom) and trigonal Te."]}, "run_times": {"relaxation_and_ground_state": ["The learned potential PET-OMat, first guess at the structure, which DFT may not use (16 atoms): 8 s on 4 vCPUs (Intel Xeon).", "r²SCAN single point (16 atoms, 48 k-points, spin-polarised): 61 s on 4 vCPUs (Intel Xeon).", "r²SCAN single point, 10 runs (spin-polarised): from 31 s (32 atoms, 64 k-points, light settings) to 9.7 min (32 atoms, 480 k-points) on 16 vCPUs, summing to 26 min.", "r²SCAN relaxation (16 atoms, 180 k-points, spin-polarised, 6 steps): 76 s on 16 vCPUs (Intel Xeon).", "r²SCAN single point with band energies (32 atoms, 480 k-points, bands at 96 k-points, spin-polarised): 4.2 min on 16 vCPUs (AMD EPYC).", "r²SCAN single point with density of states (32 atoms, 45 k-points, 360-point k-mesh for the density of states, spin-polarised): 3.3 min on 16 vCPUs (Intel Xeon).", "r²SCAN+SOC single point with density of states (32 atoms, 45 k-points, 360-point k-mesh for the density of states): 9.2 min on 16 vCPUs (Intel Xeon).", "Together these used 12 vCPU-hours."]}}